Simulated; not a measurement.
{"property": "binding of a point defect to a dislocation", "host": "Si", "host_structure": "diamond-cubic", "dislocation": "Lomer edge dislocation", "burgers_vector": "1/2⟨110⟩, 3.85 Å long", "line": "⟨110⟩", "glide_plane": "{001}", "form": "5/7 ring (rings as seen along the line)", "defect": "interstitial Ti", "series": ["Interstitials at the Lomer edge dislocation in Si, by defect", "Interstitial Ti at the dislocations of Si, by dislocation", "Interstitial Ti at the Lomer edge dislocation in diamond-cubic elements, by host"], "definition": "The defect's energy in the perfect crystal less that at its best place found at the core, each over the same cell without it, so that a positive value means attraction. The defect is defined by the atoms added and removed, and may take any shape. The main value has the Fermi level at the middle of each method's own gap, and on each side the charge that HSE06 makes stable there, among those found. The cores' own bands keep their filling.", "cell": "A periodic cell of 560 atoms, 15.4 Å long along the line, has two straight dislocations of opposite sign. Each lies 19 Å from the nearest other, and the cell was strained to cancel its mean stress, except along the line. One dislocation takes the defect.", "method": "Plane-wave PAW DFT in our DFT code, at 0 K, with no vibrations or spin–orbit coupling. Every run has a cutoff of 330 eV (the middle of its fade, and below the program's default for many elements) and Gaussian smearing of 0.01 eV. r²SCAN relaxed the structures, at its own lattice. The values in HSE06 and a dielectric-dependent r²SCAN hybrid (8.5% exact exchange, which is 1/ε∞ in r²SCAN) are single points on those. Each supercell's energy follows our DFT code's search for lower electronic states, magnetic ones included. The reference is a perfect supercell of 576 atoms with the same length along the line. Forces are under 0.02 eV/Å, at the k-point (¼, ¼, ¼). Charged cells have Kumagai and Oba's correction, with r²SCAN's static permittivity (a mean of 11.7), and the two cells are aligned by the potential at the atoms farthest from the cores. A charge counts only where our own test finds its carriers bound to the defect, and not spread through the cell or along a core. A carrier that only a hybrid's own relaxation would trap is missed.", "search": "At the core the learned potential PET-MAD made 96 relaxations, from unlike hollows and other places and from random leaps. At each charge of the main search another learned potential relaxed 76 starts. In 176 more in all, the interstitial had changed places with a near atom. DFT relaxed 29 structures: the lowest of those, and at other charges its own lowest, and some for their likeness to the crystal's best. The perfect crystal was searched likewise, with 4 in DFT. At the charge +1 at the core, HSE06 was also run on a structure of higher spin (10 Si at 2.53–3.00 Å, 8.1 Å from the core's middle), which in r²SCAN has 3 μB and lies 0.03 eV above the best. Each hybrid that ran at that charge takes the lower of the two, which in HSE06 and the dielectric-dependent r²SCAN hybrid is that structure. At the charge 0 at the core, HSE06 was also run on a structure of higher spin (10 Si at 2.45–2.96 Å, 4.5 Å from the core's middle), which in r²SCAN has 2 μB and lies 0.05 eV above the best. Each hybrid that ran at that charge takes the lower of the two, which in HSE06 is that structure.", "known_errors": "This kind of calculation missed its small check against measurements. In Si, r²SCAN binds neutral O 44% and neutral B 90% more strongly than measured, and neutral Au 53% more weakly, though measurements average over sites. A weaker check of sites, mostly against images of nitride alloys, passed with 9 of 10: in eight cases in GaN, AlN and diamond (four from one experiment) r²SCAN puts the solute on the observed side of the core, as its size alone would, and in GaN it picks the dislocation that gathers more Al, but not the one that gathers more Mg. Binding energies in other hosts, and the charge levels, are unchecked. In 15 repeats, a cell with 1.8 times the atoms changed r²SCAN's binding by 0.025 eV (3%) on average, and by up to 0.08 eV (20%) for a charged dopant in GaAs. In 5, a longer line changed it by 0.016 eV (1%) on average. In 29 random cases, two searches from different seeds, one twice as wide and neither with exchanges of atoms, gave main values within 0.05 eV in 25. For a vacancy and an interstitial in SiC they differed by 0.6 and 0.7 eV (19 and 66%). In 6 cases the energy at some charge differed by over 0.1 eV, so the other charges and the levels are less sure. On 67 bindings in 14 semiconductors, r²SCAN in VASP differed by 0.024 eV (2%) on average, and at most by 0.18 eV (43%), for Cu in InP. That leaves out five in which VASP ended in another spin state, and those in which it gave no value. In 58 tests of r²SCAN, PBEsol and RPBE on small cells, these settings gave forces within 0.5% of those at 600 eV with the default cores.", "doubts": ["Some of these results are doubtful; see the notes after them."], "charge": {"at_the_core": 1, "in_the_perfect_crystal": 1}, "binding_energy_eV": {"r²SCAN": 0.32, "HSE06": 0.29, "dielectric-dependent r²SCAN hybrid": 0.29}, "by_charge": {"+2": {"r²SCAN at the core": "11 Si at 2.65–3.22 Å, 2.0 μB", "r²SCAN in the perfect crystal": "10 Si at 2.47–2.81 Å, 2.0 μB, and metastable, as freeing carriers to a band gains 0.09 eV"}, "+1": {"r²SCAN at the core": "10 Si at 2.48–3.00 Å, 1.0 μB", "r²SCAN in the perfect crystal": "10 Si at 2.47–2.77 Å, 3.0 μB"}, "0": {"r²SCAN at the core": "8 Si at 2.45–3.03 Å, 0.0 μB", "r²SCAN in the perfect crystal": "10 Si at 2.45–2.79 Å, 2.0 μB", "binding_eV": {"r²SCAN": 0.74, "HSE06": 0.72}}, "−1": {"r²SCAN at the core": "leaves electrons in a band", "r²SCAN in the perfect crystal": "10 Si at 2.46–2.77 Å, 1.0 μB, and metastable, as freeing carriers to a band gains 0.06 eV"}, "−2": {"r²SCAN at the core": "leaves electrons in a band", "r²SCAN in the perfect crystal": "not calculated"}}, "charge_levels": {"about": "Transitions between the charges that count, in eV above the perfect crystal's valence edge, so with no shallow, hydrogen-like ones. HSE06 has only the charges that r²SCAN makes stable, or nearly so, in or near its gap, at the core or in the crystal. The core's are given only within the window in which the clean core stays neutral, as judged by the clean array's bands and by opening a bond to trap two carriers.", "r²SCAN": {"crystal's_gap": 0.77, "in_the_perfect_crystal": {"+1/0": 0.69}, "window": [0.21, 0.54], "at_the_core": {"+1/0": 0.26}, "binding_eV_with_the_Fermi_level_at_the_window's_ends": [0.32, 0.59]}, "HSE06": {"crystal's_gap": 1.15, "in_the_perfect_crystal": {"+2/+1": 0.14, "+1/0": 1.07}, "window": [0.23, 0.93], "at_the_core": {"+2/+1": 0.31, "+1/0": 0.65}, "binding_eV_with_the_Fermi_level_at_the_window's_ends": [0.37, 0.57]}}, "by_place": {"about": "r²SCAN's binding at each unlike place that it relaxed, with the charge +1 there and in the perfect crystal. ", "columns": ["x from the core's middle (Å)", "y", "the clean site's volume (% over the crystal's)", "nearest atoms", "binding (eV)"], "rows": [[4.4, -0.5, 4.6, "10 Si at 2.48–3.00 Å, with 1 μB, for 3 in the crystal"], [7.9, -1.8, 2.1, "10 Si at 2.53–3.00 Å", 0.28], [0.0, -1.6, 12.1, "11 Si at 2.53–3.06 Å", 0.28], [4.6, -0.5, 4.6, "10 Si at 2.41–2.85 Å"], [-4.5, -2.0, 4.0, "10 Si at 2.49–3.07 Å, with 1 μB, for 3 in the crystal"], [-2.0, -4.6, 10.6, "10 Si at 2.50–2.91 Å", 0.19], [4.3, -2.0, 4.0, "10 Si at 2.42–2.90 Å", 0.16], [5.4, 3.5, -1.8, "10 Si at 2.44–2.82 Å", 0.06], [0.0, 6.5, -7.8, "10 Si at 2.43–2.73 Å", -0.26]]}, "structures_in_r²SCAN": {"about": "Of the main states. Atoms are given in Å from the guest, with z along the line, and at the core y normal to {001}. The crystal's nearest neighbours are 2.36 Å apart. An interstitial's clean site is the six nearest atoms of the clean cell. A Löwdin charge depends on its basis, and suits only a comparison of the two places.", "clean_core": {"period_ang": 3.85, "in_7.70_ang_of_line": {"rings_of_3_4_5_or_7_atoms": {"5": 4, "7": 4}, "atoms_without_their_four_usual_neighbours": {}}, "shortest_and_longest_bonds_ang": {"Si–Si": [2.27, 2.56]}, "least_and_greatest_bond_angle_deg": [96, 129]}, "at_the_core": {"ang_from_the_core's_middle": 4.4, "side": "away from the extra half-plane (stretched)", "clean_site's_Voronoi_volume_percent_over_the_crystal's": 4.6, "electron's_potential_energy_at_the_clean_site_over_the_far_atoms'_eV": -0.21, "nearest_atoms": "10 Si at 2.48–3.00 Å", "host_atoms_that_moved_over_0.3_bonds": 0, "Lowdin_charge_e": 0.64, "moment_added_to_the_cell_muB": 1.0, "guest's_Hirshfeld_moment_muB": 0.62, "charge_correction_eV": 0.06, "atoms": ["Ti 0.00 0.00 0.00", "Si 1.97 -1.51 0.00", "Si 0.56 1.47 1.94", "Si 0.56 1.47 -1.94", "Si -1.87 -0.17 1.91", "Si -1.87 -0.17 -1.91", "Si -2.33 -1.52 0.00", "Si -0.32 -2.84 0.00", "Si 0.98 2.78 0.00", "Si 2.28 -0.11 1.93", "Si 2.28 -0.11 -1.94", "Si -2.65 2.94 0.00", "Si -3.19 1.72 1.92", "Si -3.19 1.72 -1.92"]}, "in_the_perfect_crystal": {"nearest_atoms": "10 Si at 2.47–2.77 Å", "host_atoms_that_moved_over_0.3_bonds": 0, "Lowdin_charge_e": 0.51, "moment_added_to_the_cell_muB": 3.0, "guest's_Hirshfeld_moment_muB": 1.41, "charge_correction_eV": 0.07, "atoms": ["Ti 0.00 0.00 0.00", "Si 1.16 -0.83 -2.02", "Si 1.16 -0.82 2.02", "Si 0.00 2.47 0.00", "Si -2.33 -0.82 0.00", "Si 1.13 1.60 -1.96", "Si -1.13 -1.60 -1.96", "Si -2.26 1.60 0.00", "Si 1.13 1.60 1.96", "Si 2.26 -1.60 0.00", "Si -1.13 -1.60 1.96"]}}, "notes_on_the_results": {"doubts": ["The main value in HSE06 and the dielectric-dependent r²SCAN hybrid is for another structure at the core, which was relaxed with 3 μB, while r²SCAN's has 1.", "With the guest taken out again, the dislocation relaxed up to 0.09 eV below the clean cell in r²SCAN. In every method such a fall is taken off the binding of each state whose core has changed in that way, which for the main one is 0.10 eV in HSE06 and 0.07 eV in the dielectric-dependent r²SCAN hybrid. A state that is only about halfway there is unsure by the whole fall, and a level includes any difference between its two charges' falls.", "So whatever happens over about 5 Å from a core may owe more to the cell than to a lone dislocation."]}, "run_times": ["r²SCAN relaxation of the host alone in the dipole's cell, with a search for lower electronic states, in our DFT code (560 atoms): 302 s on 32 vCPUs (AMD EPYC).", "a search of a defect's sites and shapes, with the learned potential PET-MAD, 2 runs (560 to 576 atoms): 316 to 510 s each on 16 vCPUs (AMD EPYC).", "r²SCAN relaxation of the defect in the dipole's cell, with a search for lower electronic states, in our DFT code, 13 runs (561 atoms): 779 to 5,284 s each on 32 vCPUs (AMD EPYC, Intel Xeon).", "relaxations with a learned potential, and not DFT, 17 runs (561 to 577 atoms): 4 to 24 s each on one shared H100.", "r²SCAN relaxation of the defect in the dipole's cell, with a search for lower electronic states, in our DFT code, 16 runs (561 atoms): 47 to 79 s each on one H100.", "r²SCAN relaxation of the host after the guest has left, in the dipole's cell, with a search for lower electronic states, in our DFT code, 2 runs (560 atoms): 25 to 26 s each on one H100.", "HSE06 single point of the defect in the dipole's cell, with a search for lower electronic states, in our DFT code, 4 runs (561 atoms): 69 to 124 s each on one H100.", "HSE06 single point of the host alone in the dipole's cell, with a search for lower electronic states, in our DFT code (560 atoms): 49 s on one H100.", "HSE06 single point of the host after the guest has left, in the dipole's cell, with a search for lower electronic states, in our DFT code (560 atoms): 44 s on one H100.", "HSE06 single point of the defect in the dipole's cell, with a search for lower electronic states, in our DFT code, 2 runs (561 atoms): 65 to 86 s each on one H200.", "r²SCAN relaxation of carriers that the clean core traps, in the dipole's cell, with a search for lower electronic states, in our DFT code, 2 runs (560 atoms): 529 to 591 s each on 32 vCPUs (AMD EPYC).", "dielectric-dependent r²SCAN hybrid single point of the defect in the dipole's cell, with a search for lower electronic states, in our DFT code (561 atoms): 83 s on one H200.", "dielectric-dependent r²SCAN hybrid single point of the host alone in the dipole's cell, with a search for lower electronic states, in our DFT code (560 atoms): 56 s on one H200.", "r²SCAN relaxation of the host alone in the perfect supercell, with a search for lower electronic states, in our DFT code (576 atoms): 321 s on 32 vCPUs (AMD EPYC).", "r²SCAN relaxation of the defect in the perfect supercell, with a search for lower electronic states, in our DFT code, 4 runs (577 atoms): 1,018 to 1,353 s each on 32 vCPUs (AMD EPYC).", "HSE06 single point of the defect in the perfect supercell, with a search for lower electronic states, in our DFT code, 3 runs (577 atoms): 56 to 126 s each on one H200.", "HSE06 single point of the host alone in the perfect supercell, with a search for lower electronic states, in our DFT code (576 atoms): 47 s on one H100.", "HSE06 single point of the defect in the perfect supercell, with a search for lower electronic states, in our DFT code (577 atoms): 84 s on one H100.", "dielectric-dependent r²SCAN hybrid single point of the defect in the perfect supercell, with a search for lower electronic states, in our DFT code (577 atoms): 79 s on one H200.", "dielectric-dependent r²SCAN hybrid single point of the host alone in the perfect supercell, with a search for lower electronic states, in our DFT code (576 atoms): 56 s on one H200.", "dielectric-dependent r²SCAN hybrid single point of the defect in the dipole's cell, with a search for lower electronic states, in our DFT code (561 atoms): 143 s on one H100.", "dielectric-dependent r²SCAN hybrid single point of the host after the guest has left, in the dipole's cell, with a search for lower electronic states, in our DFT code (560 atoms): 56 s on one H100."]}